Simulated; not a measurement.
{"formula": "SrCu2(BO3)2", "space_group": "I4/mcm", "property": "orbital make-up of the electronic states", "method": {"name": "r²SCAN, with Löwdin's projections of the states", "program": "our DFT code", "known_error": "In our tests on 61 crystals, our DFT code and VASP agreed within 0.05 eV on a centre and 1 point on a share nine times in ten, but another choice of orbitals often changes a share by 10 to 60% of itself, and typically moves a centre by 0.1 eV, or by 0.3 for an early metal's d and 0.7 for a metal's p."}, "notes": ["Our DFT code projects the states on free atoms' orbitals, made orthogonal by Löwdin's method, and our own script averages over energy, so counts and shares are approximate.", "A shell's centre is the mean energy of the middle 80% of its filled states, over all its element's atoms, and its marks are the means around their 10% and 90% points. Its count includes its share of the bonds, so a formally empty shell has one too.", "What a shell has below the lowest energy that is counted, as in the 2s bands of N, O and F, is left out, so its count can be short.", "Energies are from the valence-band top, and states are counted down to −12 eV. A shell may have gaps between its marks, so its centre is a mean and needn't be a level. Weight in a distant band can pull a mark far out, and the centre too.", "The shares of the highest filled and the lowest empty state are means over any states that are degenerate with them. Those within 0.3 eV can differ, since a flatter band nearby can outweigh that state.", "The rest of the states lies in shells that aren't named, such as most elements' outer s, or in no orbital, as between the atoms. Most metals' empty p shells aren't projected on, so their neighbours' counts and shares take in part of that weight.", "The empty d shell of Sr is projected on for the shares, and not for the counts.", "The d shell of Sr is wide enough to take in part of the neighbours' states, so its weight in the filled states can be too high.", "The remaining notes are on the crystal's structure and ground state.", "A non-collinear magnetic order, of which none was calculated, may be lower.", "r²SCAN can choose the wrong magnetic order, or give one to a crystal that really has none."], "caution": "The crystal's structure or ground state is in some doubt; see the notes after the results.", "values": {"filled_shells": {"Cu 3d": {"electrons_per_atom": 9.2, "centre_eV": -2.26, "lower_mark_eV": -4.8, "upper_mark_eV": -1.0}, "B 2p": {"electrons_per_atom": 1.0, "centre_eV": -5.39, "lower_mark_eV": -6.7, "upper_mark_eV": -3.2}, "O 2p": {"electrons_per_atom": 5.0, "centre_eV": -3.95, "lower_mark_eV": -6.8, "upper_mark_eV": -1.4}}, "shares_within_0.3_eV_of_the_valence_band_top_percent": {"O 2p": 57, "Cu 3d": 37, "Sr 4d": 1, "the rest": 5}, "shares_within_0.3_eV_of_the_conduction_band_bottom_percent": {"Cu 3d": 62, "O 2p": 31, "B 2p": 1, "Sr 4d": 1, "the rest": 6}, "shares_of_the_highest_filled_state_percent": {"O 2p": 59, "Cu 3d": 35, "Sr 4d": 1, "the rest": 4}, "shares_of_the_lowest_empty_state_percent": {"Cu 3d": 65, "O 2p": 25, "B 2p": 1, "Sr 4d": 1, "the rest": 8}}, "structure": {"cell": {"a": 9.018, "c": 6.652}, "sites": [["Sr", "4a", 0, 0, 0.25], ["Cu", "8h", 0.1146, 0.6146, 0], ["B", "8h", 0.2959, 0.7959, 0], ["O", "8h", 0.4026, 0.9026, 0], ["O", "16k", 0.1461, 0.8276, 0]], "relaxed_in": "r²SCAN", "starting_structure": "a measured one from the Crystallography Open Database"}, "ground_state": {"method": "r²SCAN", "program": "our DFT code", "energy_above_hull_meV_per_atom": 35, "magnetic_order": "antiferromagnetic"}, "notes_on_the_results": {"notes": ["The remaining notes are on the crystal's structure and ground state.", "Without a U, the gap in r²SCAN of a compound with moments on an open d shell can be several times too narrow."]}, "run_times": {"this_property": ["Our DFT code, r²SCAN single point with density of states, 2 runs (22 atoms, 5×5×5 k-mesh, 11×11×11 k-mesh for the density of states, spin-polarised): 2.4 to 4.8 min each on 16 vCPUs (AMD EPYC).", "Of these, the runs added for the analysis of the shells (methods run: r²SCAN) used 39 vCPU-minutes.", "Of these, the runs added for the analysis of the band edges (methods run: r²SCAN) used 77 vCPU-minutes.", "A calculation may also rest on runs that weren't added for it."]}}